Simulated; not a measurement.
{"material": "amorphous SiO₂/largely crystalline HfO₂ with an oxide layer of 75% Ti and 25% Sn", "family": "dipole layers between amorphous silica and largely crystalline hafnia", "design": {"dopant": "Sn", "codopant": "Ti", "share": 75}, "added_cations_1e14_per_cm2": {"Sn": 1.81, "Ti": 5.44}, "method": "Learned potentials made this structure. NEP89 quenched the two films, and PET-MAD relaxed them, and then, with every mass set to 25 u, melted the middle of the stack at 5000 K, held it at 3200 K for 4.5 ps, cooled it to 1400 K in 9 ps and then to 100 K, and relaxed it. r²SCAN at 500 eV (PAW, Γ point, dipole correction) then relaxed it for up to 12 steps, towards 0.12 eV/Å. Atoms tagged 0 stayed where the potentials put them, and those tagged 2 moved as one body. The undoped stacks' and crystalline oxides' values were calculated beforehand in the DFT code, with the same PAW files. A threshold shift is the vacuum step of a blank, which is the same stack with a layer of HfO₂, less this stack's.", "check_against_measurements": "This method missed its check: for six elements, differences between mean shifts were 0.32 V off, where 0.25 was allowed and predicting no change gives 0.44. That supports a large change's direction, and not its size. The other quantities are unchecked. No measured shift was compared for Sn. Measured with Ti alone, in other stacks: about +0.25 V for 1 nm of its oxide (Maeng et al., Applied Physics Letters 96, 082905, 2010).", "limits": "There is no silicon channel, gate metal or fixed charge, and the layer was put at the interface by hand. The potentials have no explicit long-range electrostatics. PET-MAD's energies favour large dipoles more than r²SCAN's do, so it probably exaggerates differences between layers. The slab's free faces can set its gap. The melt's height is fixed by an assumed volume for each oxide, which the added thickness mostly repeats.", "note": "This is one small glass. Its step scatters from glass to glass by 0.6 to 1.2 V, depending on the layer, so only the mean of many is a prediction. A state's shares are as the DFT code divides it among the atoms, and another division would give other shares.", "zero_of_the_shifts": "The blank only adds HfO₂ to HfO₂, which should shift nothing, yet its vacuum step lies 0.26 ± 0.05 V from that of the stack with no layer, for an unknown cause. So the zero of these shifts is unsure by about that much, and those from the blank were mostly more negative than the measured ones. This layer's mean shift is negative from the blank and positive from the stack with no layer, so the calculation doesn't show which way it moves a threshold.", "threshold_shift_of_all_cells_V": {"mean": -0.15, "standard_error": 0.065, "cells": 123, "mean_from_the_stack_with_no_layer": 0.126}, "r2SCAN": {"vacuum_step_hafnia_less_silica_eV": 0.058, "slab_gap_eV": 0.856, "highest_filled_state_shares": {"O": 0.95, "Si": 0.0, "Hf": 0.05, "Ti": 0.0, "Sn": 0.0}, "lowest_empty_state_shares": {"O": 0.5, "Si": 0.04, "Hf": 0.0, "Ti": 0.06, "Sn": 0.4}, "threshold_shift_V": -1.702, "largest_force_left_eV_per_angstrom": 0.144, "dopants": {"Sn": {"effective_coordination_number": 3.99, "oxygen_bond_angstrom": 1.965, "share_of_its_oxygens_on_Si": 0.62, "share_of_its_oxygens_on_Hf": 0.12}, "Ti": {"effective_coordination_number": 4.57, "oxygen_bond_angstrom": 1.886, "share_of_its_oxygens_on_Si": 0.29, "share_of_its_oxygens_on_Hf": 0.67}}, "Si_O_Si_bridges": 38, "oxygens_on_one_Si": 20, "O_O_bonds": 0}, "structure_from_the_learned_potentials": {"cell_angstrom": [10.5, 10.5, 29.0], "elements": "O Si Si O O Si Si O O Si O O Si O O O O O Si O O O O O O O O O Si O O Si O O O Si Si O O O Si O O O Si O O Si O O Si Si Si O Si O O O O Si O O Si Si Si O Si Si O O O O O O Hf O Hf Hf O O O O Hf Hf O Hf O O O O O O Hf Hf O O Hf Hf O O Hf O O Hf Hf O O O O Hf Hf O O Hf O O Hf O O O O O Hf O O Hf O Hf O Hf O O O O Hf O O O Hf O O O O Hf O O Ti O O Ti O Sn O O Ti Ti O O O O O O O Ti O O Ti Sn", "tags": "011101000001011010001111010101010000000011110111101000111001010111011001112211222121221112221211221122122221111211211122121212111222221211221121111111111111111111111111", "positions_angstrom": [[0.079, 10.281, 7.631], [9.883, 2.594, 10.392], [4.802, 7.689, 11.899], [0.701, 3.467, 9.79], [1.404, 2.57, 7.427], [7.091, 3.313, 9.076], [5.028, 10.358, 6.995], [2.867, 2.865, 5.317], [10.083, 4.404, 7.65], [9.795, 4.608, 6.039], [2.537, 8.238, 8.399], [8.612, 3.359, 9.694], [1.362, 2.436, 5.805], [9.242, 9.476, 11.745], [4.371, 0.872, 10.802], [9.0, 10.304, 5.472], [8.96, 7.05, 10.623], [5.268, 10.115, 8.574], [1.043, 3.939, 8.227], [8.203, 4.44, 5.688], [8.685, 9.211, 9.211], [5.399, 6.203, 11.536], [3.889, 3.054, 14.849], [0.559, 8.754, 10.071], [4.459, 1.349, 6.691], [1.418, 2.866, 13.679], [0.972, 0.906, 5.415], [4.409, 0.352, 14.321], [0.024, 10.211, 5.993], [2.637, 5.12, 13.895], [4.045, 9.175, 6.462], [5.312, 2.162, 11.157], [6.815, 3.069, 7.471], [0.403, 8.743, 5.472], [2.076, 5.134, 7.832], [9.358, 0.05, 8.683], [3.682, 5.298, 8.054], [0.218, 3.483, 5.278], [10.279, 6.094, 5.589], [7.656, 1.917, 5.352], [5.121, 5.002, 10.51], [4.493, 8.651, 10.639], [4.689, 7.055, 20.02], [4.575, 3.617, 11.136], [0.621, 7.326, 6.212], [3.904, 5.516, 9.602], [3.484, 7.535, 12.799], [5.158, 10.07, 10.18], [6.62, 10.086, 10.85], [2.228, 7.192, 6.001], [3.293, 3.58, 18.862], [4.264, 2.882, 6.163], [7.805, 0.562, 6.217], [8.265, 0.832, 7.762], [10.352, 2.45, 13.66], [6.341, 2.15, 9.887], [6.42, 4.722, 9.56], [6.435, 10.212, 6.213], [4.238, 3.925, 7.42], [4.075, 9.849, 15.512], [4.31, 6.599, 7.3], [1.266, 6.32, 10.029], [3.308, 7.849, 7.01], [2.437, 3.696, 14.638], [1.191, 7.645, 9.081], [9.883, 1.075, 9.846], [7.058, 3.302, 5.9], [9.494, 8.561, 10.465], [4.685, 10.437, 16.935], [5.545, 3.432, 5.283], [0.199, 7.421, 7.797], [9.899, 2.75, 12.021], [7.28, 6.487, 19.676], [6.882, 3.795, 19.757], [4.195, 3.699, 22.196], [0.313, 3.702, 23.67], [9.096, 5.383, 19.287], [6.445, 8.443, 19.747], [5.61, 5.454, 21.713], [3.08, 5.449, 21.908], [2.754, 0.198, 23.718], [5.65, 8.31, 17.976], [6.858, 1.948, 23.296], [4.046, 6.952, 18.048], [8.332, 5.45, 21.908], [6.859, 8.948, 23.296], [9.509, 0.401, 20.107], [5.723, 5.521, 17.752], [7.976, 6.393, 15.314], [8.004, 7.198, 23.72], [5.564, 3.702, 23.668], [5.607, 1.952, 21.711], [10.041, 9.082, 19.387], [1.61, 8.947, 23.298], [10.08, 2.709, 17.581], [1.19, 0.274, 18.788], [1.609, 5.448, 23.298], [4.196, 7.199, 22.197], [6.764, 1.145, 15.772], [7.312, 8.99, 15.841], [1.609, 1.948, 23.296], [0.313, 0.202, 23.669], [6.712, 3.58, 15.569], [9.446, 3.699, 22.196], [9.445, 7.201, 22.196], [0.312, 7.204, 23.672], [0.358, 1.953, 21.712], [4.758, 8.392, 15.17], [0.031, 8.476, 17.632], [6.922, 10.299, 17.409], [1.324, 8.057, 16.341], [3.082, 8.948, 21.908], [0.195, 6.186, 15.744], [8.284, 2.432, 16.517], [8.004, 0.198, 23.719], [1.888, 2.99, 19.325], [0.184, 2.003, 19.426], [3.256, 5.102, 18.358], [2.754, 7.196, 23.721], [3.081, 1.951, 21.907], [0.285, 5.346, 18.221], [8.331, 8.95, 21.908], [5.502, 1.992, 14.487], [2.755, 3.698, 23.722], [8.927, 0.414, 16.605], [9.445, 0.2, 22.195], [9.569, 3.657, 20.108], [5.722, 1.96, 19.537], [2.492, 9.664, 15.869], [4.194, 0.2, 22.195], [5.562, 0.203, 23.669], [0.36, 5.454, 21.714], [8.331, 1.95, 21.906], [5.562, 7.202, 23.672], [9.068, 10.016, 14.822], [0.359, 8.952, 21.712], [3.987, 0.384, 20.072], [2.761, 8.49, 18.297], [6.86, 5.448, 23.298], [5.61, 8.952, 21.713], [2.924, 6.785, 16.261], [9.703, 7.195, 20.085], [8.005, 3.698, 23.72], [3.114, 10.473, 18.406], [0.032, 8.534, 14.806], [4.135, 2.312, 18.178], [9.621, 6.865, 14.42], [6.018, 8.285, 12.833], [1.718, 3.875, 16.099], [7.505, 9.493, 12.322], [6.001, 2.139, 12.595], [3.772, 6.579, 14.488], [10.194, 0.884, 13.972], [10.229, 6.002, 13.001], [5.91, 5.238, 19.739], [6.688, 7.767, 14.691], [4.402, 3.732, 20.117], [7.181, 1.846, 18.118], [7.616, 0.204, 13.545], [5.642, 6.088, 14.947], [8.143, 9.011, 18.696], [9.54, 3.234, 14.876], [6.294, 10.49, 19.418], [0.12, 4.448, 16.717], [8.29, 8.179, 13.693], [8.411, 4.665, 17.3], [6.84, 5.191, 16.295], [10.224, 5.579, 11.061]]}, "structure_after_r2SCAN": {"cell_angstrom": [10.5, 10.5, 29.0], "elements": "O Si Si O O Si Si O O Si O O Si O O O O O Si O O O O O O O O O Si O O Si O O O Si Si O O O Si O O O Si O O Si O O Si Si Si O Si O O O O Si O O Si Si Si O Si Si O O O O O O Hf O Hf Hf O O O O Hf Hf O Hf O O O O O O Hf Hf O O Hf Hf O O Hf O O Hf Hf O O O O Hf Hf O O Hf O O Hf O O O O O Hf O O Hf O Hf O Hf O O O O Hf O O O Hf O O O O Hf O O Ti O O Ti O Sn O O Ti Ti O O O O O O O Ti O O Ti Sn", "tags": "011101000001011010001111010101010000000011110111101000111001010111011001112211222121221112221211221122122221111211211122121212111222221211221121111111111111111111111111", "positions_angstrom": [[0.079, 10.281, 7.631], [9.802, 2.553, 10.454], [4.662, 7.5, 11.914], [0.576, 3.655, 9.883], [1.404, 2.57, 7.427], [7.052, 3.238, 9.088], [5.028, 10.358, 6.995], [2.867, 2.865, 5.317], [10.083, 4.404, 7.65], [9.795, 4.608, 6.039], [2.537, 8.238, 8.399], [8.564, 3.309, 9.729], [1.362, 2.436, 5.805], [9.197, 9.191, 11.761], [4.373, 0.696, 10.814], [9.0, 10.304, 5.472], [9.164, 6.85, 10.406], [5.268, 10.115, 8.574], [1.043, 3.939, 8.227], [8.203, 4.44, 5.688], [8.722, 9.178, 9.187], [5.312, 6.024, 11.573], [3.898, 2.537, 14.82], [0.579, 8.729, 10.08], [4.459, 1.349, 6.691], [1.401, 2.484, 13.68], [0.972, 0.906, 5.415], [4.548, -0.083, 14.222], [0.024, 10.211, 5.993], [2.752, 4.666, 13.809], [4.045, 9.175, 6.462], [5.284, 2.013, 11.122], [6.815, 3.069, 7.471], [0.403, 8.743, 5.472], [2.076, 5.134, 7.832], [9.358, 0.05, 8.683], [3.682, 5.298, 8.054], [0.218, 3.483, 5.278], [10.279, 6.094, 5.589], [7.656, 1.917, 5.352], [5.054, 4.853, 10.518], [4.384, 8.486, 10.645], [4.6, 6.653, 19.975], [4.484, 3.436, 11.041], [0.621, 7.326, 6.212], [3.88, 5.449, 9.605], [3.351, 7.247, 12.81], [5.116, 9.883, 10.173], [6.596, 9.784, 10.772], [2.228, 7.192, 6.001], [3.184, 3.209, 18.854], [4.264, 2.882, 6.163], [7.805, 0.562, 6.217], [8.265, 0.832, 7.762], [10.291, 2.292, 13.713], [6.333, 2.03, 9.861], [6.367, 4.625, 9.584], [6.435, 10.212, 6.213], [4.238, 3.925, 7.42], [4.106, 9.49, 15.447], [4.31, 6.599, 7.3], [1.444, 6.334, 10.001], [3.308, 7.849, 7.01], [2.492, 3.274, 14.611], [1.207, 7.66, 9.063], [9.917, 1.075, 9.836], [7.058, 3.302, 5.9], [9.509, 8.446, 10.409], [4.73, 10.133, 16.839], [5.545, 3.432, 5.283], [0.199, 7.421, 7.797], [9.86, 2.686, 12.063], [7.177, 6.066, 19.64], [6.76, 3.383, 19.723], [4.096, 3.264, 22.167], [0.214, 3.267, 23.642], [9.023, 4.969, 19.264], [6.368, 8.037, 19.762], [5.511, 5.019, 21.684], [2.982, 5.014, 21.879], [2.656, -0.237, 23.69], [5.579, 7.98, 17.987], [6.759, 1.513, 23.268], [3.997, 6.61, 18.005], [8.233, 5.014, 21.88], [6.76, 8.512, 23.268], [9.464, -0.023, 20.065], [5.667, 5.205, 17.638], [7.972, 6.095, 15.336], [7.905, 6.762, 23.691], [5.465, 3.267, 23.639], [5.508, 1.517, 21.682], [9.951, 8.634, 19.386], [1.511, 8.512, 23.269], [10.079, 2.367, 17.527], [1.197, -0.024, 18.72], [1.51, 5.013, 23.27], [4.097, 6.764, 22.169], [7.035, 0.716, 15.6], [7.23, 8.649, 15.815], [1.51, 1.513, 23.268], [0.214, -0.233, 23.641], [6.652, 3.167, 15.556], [9.347, 3.264, 22.168], [9.346, 6.766, 22.168], [0.214, 6.768, 23.644], [0.26, 1.518, 21.684], [4.738, 7.982, 15.19], [0.085, 8.03, 17.689], [6.934, 9.9, 17.46], [1.318, 7.777, 16.308], [2.983, 8.513, 21.88], [0.227, 5.9, 15.629], [8.242, 2.098, 16.601], [7.906, -0.237, 23.69], [1.769, 2.708, 19.37], [0.134, 1.602, 19.433], [3.238, 4.724, 18.328], [2.655, 6.761, 23.692], [2.982, 1.516, 21.878], [0.164, 4.99, 18.128], [8.232, 8.514, 21.879], [5.592, 1.578, 14.426], [2.656, 3.263, 23.693], [8.93, 0.015, 16.778], [9.346, -0.235, 22.166], [9.453, 3.225, 20.057], [5.607, 1.535, 19.541], [2.506, 9.346, 15.714], [4.095, -0.235, 22.167], [5.464, -0.232, 23.64], [0.261, 5.018, 21.685], [8.232, 1.515, 21.878], [5.464, 6.767, 23.643], [8.831, 9.831, 14.88], [0.26, 8.517, 21.684], [3.964, -0.04, 20.009], [2.747, 8.191, 18.11], [6.761, 5.013, 23.269], [5.511, 8.517, 21.685], [2.856, 6.413, 16.196], [9.594, 6.764, 20.064], [7.906, 3.263, 23.692], [3.092, 10.203, 18.317], [-0.193, 8.291, 14.909], [3.953, 1.884, 18.163], [9.564, 6.589, 14.451], [5.874, 8.07, 12.845], [1.763, 3.538, 16.057], [7.416, 9.16, 12.28], [5.981, 2.024, 12.552], [3.75, 6.202, 14.458], [9.893, 0.768, 14.026], [10.166, 5.588, 12.93], [5.806, 4.837, 19.726], [6.627, 7.423, 14.652], [4.307, 3.298, 20.087], [6.983, 1.489, 18.018], [7.434, -0.075, 13.41], [5.653, 5.706, 14.798], [8.074, 8.548, 18.668], [9.59, 3.156, 14.933], [6.332, 10.113, 19.458], [0.124, 4.048, 16.634], [8.178, 7.84, 13.612], [8.289, 4.263, 17.301], [6.791, 4.816, 16.251], [10.53, 5.605, 11.081]]}, "run_times": ["melt and quench of 2 cells with the learned potential PET-MAD, 64 runs (168 atoms): 2,200 to 5,316 s each on 4 vCPUs (AMD EPYC, Intel Xeon).", "r²SCAN relaxation, 128 runs (168 atoms): 105 to 1,274 s each on 16 vCPUs (AMD EPYC, Intel Xeon).", "HSE06 single point, 4 runs (168 atoms): 670 to 1,073 s each on 16 vCPUs (AMD EPYC, Intel Xeon)."]}